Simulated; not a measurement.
{"formula": "CdZnSe2", "space_group": "P-4m2", "property": "a calculation that gave no result", "of": {"calculation": "a search for hops corrected by DFT", "settings": {"ion": "Se", "by": "vacancy", "directions": 1}}, "method": {"name": "a search for hops corrected by DFT, for the crystal as relaxed in r²SCAN+rVV10", "program": "UPET 0.3.1, and the DFT code"}, "notes": ["The remaining notes are on the crystal's structure and ground state.", "The gap in r²SCAN+rVV10 is typically 20 to 30% too narrow, by our tests."], "structure": {"cell": {"a": 4.125, "c": 5.939}, "sites": [["Cd", "1a", 0, 0, 0], ["Zn", "1c", 0.5, 0.5, 0.5], ["Se", "2g", 0, 0.5, 0.2739]], "relaxed_in": "r²SCAN+rVV10", "starting_structure": "a calculated one from the Materials Project"}, "ground_state": {"method": "r²SCAN+rVV10", "program": "dft", "energy_above_hull_meV_per_atom": 14, "magnetic_order": "none"}, "notes_on_the_results": {"notes": ["No barrier is given for Se by vacancies, since DFT moves the vacancy's atoms so far from the learned potential's places that it may be another one. The search ran in the learned potential PET-MAD, in a supercell of 64 atoms that repeats every 11.9 Å, with the crystal's lattice held. The vacancy is made by removing Se²⁻, against a uniform background charge. Energies are counted from the vacancy's lowest form, and the potential's values, in the same supercell, are in brackets. Those values and all of the potential's other figures below come from structures that the potential relaxed and DFT didn't. The hop calculated in r²SCAN+rVV10 is one of 4.12 Å along a, with its saddle at 0.64 eV (1.82). DFT's steps broke off before they had settled the saddle at 0.64 eV, so that energy is only the last step's, and is no result. The potential's own energies, on structures that it relaxed and DFT didn't, give 1.82 eV in this supercell. Taken as they stand, DFT's give a path along a, or along a like direction in a separate row at 0.64 eV. That figure comes from a run that broke down, so it is no result. The potential's own figures are also in doubt, since the top of a hop that may decide the barrier changes from 2.14 to 1.57 eV between supercells of 64 and 256 atoms. So large a fall of the potential's barrier probably isn't an effect of the cell's size. In 16 of 18 such falls that we tested, the saddle had slid off as it was relaxed again in the larger cell. Within one search, any second potential only recalculates the energies, with no atom moved, and its figures aren't given here.", "The remaining notes are on the crystal's structure and ground state.", "Another structure of this formula, one built by analogy in space group I-42d, lies 10 meV per atom below the crystal."]}, "run_times": {"this_calculation": ["The learned potential PET-MAD, relaxations and nudged elastic bands for a vacancy's hops, then single points of the smaller cell in PET-OMat (63 atoms, at least 4 paths, minima and saddles relaxed again with 255 atoms): 16 min on 16 vCPUs (AMD EPYC).", "The learned potential PET-MAD, finite-difference Hessian to precondition DFT's steps, 2 runs (63 atoms): 46 to 50 s each on 4 vCPUs (AMD EPYC).", "r²SCAN+rVV10 single point, 21 runs (63 atoms, 1 k-point, charged cell): 34 to 56 s each on 4 vCPUs (AMD EPYC), summing to 15 min.", "Together these used 5.3 vCPU-hours."]}}